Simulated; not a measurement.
{"step": "CH3N(CH3)NH* → CH3N(CH2)NH* + H*", "face": "Pt(111)", "about": "Part of a network of reactions for the thermal atomic layer deposition of Pt on itself. The slab was cut from the crystal at rev-vdW-DF2's lattice (a = 3.954 Å), and is 6.8 Å thick, with its lowest 50% of atoms held. In rev-vdW-DF2's tests of this slab with Cl, CO and an adatom, a finer k-mesh than the energies' moved an energy of adsorption by up to 0.02 eV (1.5%), a wider cell (where the site was the same) by 0.03 eV (1.7%), and more held layers by 0.04 eV (2.7%), where the percentages are of those energies' mean size.", "method": "Plane-wave PAW DFT in our DFT code. rev-vdW-DF2 made the structures and vibrations, from starts that learned potentials proposed, and r²SCAN+rVV10, optB88-vdW and RPBE are single points on those structures. optB88-vdW is close kin to rev-vdW-DF2, so their agreement shows little, and RPBE has no dispersion, so it binds large fragments too weakly. A star marks what is adsorbed. Each fragment is alone in its cell on a clean face, where a film that grows is crowded and rough. Energies are electronic, with no zero-point energy unless they say so. The slab is Pt76, with its lowest 38 atoms held, in a cell of 1.29 nm² by 25 Å, with a dipole correction. Its k-mesh is 2×2 shifted for structures and 3×3 shifted for energies, which are extrapolated from a Gaussian smearing of 0.2 eV. Each energy had a search for lower electronic states. rev-vdW-DF2's also tested for a magnet, and the other methods have spin only where it found one. Wavenumbers are with the slab held still, so by the reduced mass the stretch of a bond to one of its atoms is too low, by up to about half where that atom is much the lighter. Reactants and products are each at their lowest found, and apart, from runs that aren't among those timed here. Atoms count as bonded within 1.22 times the sum of their covalent radii plus 0.1 Å, and hollows of different stacking aren't told apart.", "search": "The learned potential PET-MAD began 18 scans and 40 guesses with the bonds half made, and refined the lowest, which it also tried at 24 other places. Another learned potential climbed from 32 copies of the lowest tops. DFT tried 4 of the lowest paths, and a lower one may exist. Moves between sites and conformers are taken to be faster than the step. One calculator jumped between all these structures, which is the likely cause of any warning on its trajectory's energy.", "known_errors": ["Against 15 barriers of small molecules on Ru, Rh, Ir and NiAl, derived from measurements (three are those of functionals that match molecular beams, one of them RPBE), the mean absolute error was 0.41 eV (46% of the mean size) in rev-vdW-DF2, 0.50 (55%) in r²SCAN+rVV10, 0.35 (39%) in optB88-vdW and 0.16 (18%) in RPBE. On average rev-vdW-DF2 put the 7 from the gas 0.56 eV (77%) too low, the 5 splittings on the surface 0.29 eV (31%) too low and the 3 recombinations 0.28 eV (22%) too high. In rev-vdW-DF2, 29 differences between them of over 0.2 eV (0.87 on average) were 58% off, and 86% had the right sign. So rev-vdW-DF2 missed our pass mark (0.2 eV and 25%, with differences under 50% off and 85% right in sign). RPBE met it. Trends between faces are barely tested. No measured case had a halogen, a precursor or a large ligand, or was on Mo or a silicide.", "A random 162 steps were searched again on PET-MAD alone, about three times as hard and from another seed. In rev-vdW-DF2 its top was over 0.1 eV lower (about 14% of a typical barrier) in 24, and that much higher in 11. Only 10 of the lower ones were converged saddles that lead to the products, and those were at most 0.5 eV lower.", "As a test of the program alone, VASP made r²SCAN+rVV10 single points on the same structures for 1099 steps of smaller fragments without spin. Its barriers differed from our DFT code's by a mean 0.004 eV (0.6% of their mean size), and by at most 0.03."], "outcome": "The top is a saddle that was converged on DFT's forces, with a negative curvature along its mode. DFT relaxations from its two sides gave the structures before and after it. Those could stop at 0.05 eV/Å, so either may be a shelf and no true minimum.", "top_above_the_reactants_eV": {"rev-vdW-DF2": 0.94, "r²SCAN+rVV10": 1.15, "optB88-vdW": 0.89, "RPBE": 0.58, "range": "0.57 eV, 64% of their mean size (0.26 eV without RPBE)"}, "reaction_energy_eV": {"rev-vdW-DF2": 0.01, "r²SCAN+rVV10": -0.12, "optB88-vdW": 0.12, "RPBE": 0.17, "range": "0.29 eV, 276% of their mean size (0.24 eV without RPBE)", "signs": "differ"}, "rates": {"about": "By transition-state theory, at kT/h over the highest in free energy of the top and the two sides, with no tunnelling, diffusion or count of equivalent paths. Where two fragments meet, a constant is per site, and is to be multiplied by both coverages. The adsorbate's atoms vibrate harmonically on a rigid slab, with imaginary modes and those under 50 cm⁻¹ raised to that, which understates the entropy of what is loosely bound.", "°C": [200, 300, 400], "forward": {"rev-vdW-DF2_zero_point_change_to_the_top_eV": -0.16, "rev-vdW-DF2_prefactor_over_the_top_at_300_°C_per_s": "1.8e+14", "log10_rate_constant_per_s": {"rev-vdW-DF2": [5.7, 7.3, 8.5], "r²SCAN+rVV10": [3.5, 5.5, 6.9], "optB88-vdW": [6.3, 7.8, 8.9], "RPBE": [9.6, 10.6, 11.2], "range": [6.1, 5.1, 4.3], "range_without_RPBE": [2.8, 2.3, 2.0]}}, "backward": {"rev-vdW-DF2_zero_point_change_to_the_top_eV": 0.01, "rev-vdW-DF2_prefactor_over_the_top_at_300_°C_per_s": "4.8e+14", "log10_rate_constant_per_s": {"rev-vdW-DF2": [4.5, 6.4, 7.7], "r²SCAN+rVV10": [1.0, 3.5, 5.2], "optB88-vdW": [6.3, 7.9, 9.0], "RPBE": [10.1, 11.0, 11.7], "range": [9.1, 7.5, 6.5], "range_without_RPBE": [5.3, 4.4, 3.8]}}}, "in_rev-vdW-DF2": {"apart": {"CH3N(CH3)NH*": "N to 1 Pt; N to 2 Pt", "CH3N(CH2)NH*": "C to 1 Pt; N to 1 Pt; N to 2 Pt", "H*": "H to 3 Pt"}, "along_the_path": {"before": {"eV_against_the_top_on_the_structures_mesh": -0.49, "parting_C6–H9_Å": 1.13, "bonded": "N to 1 Pt"}, "top": {"eV_against_the_top_on_the_structures_mesh": 0.0, "parting_C6–H9_Å": 1.99, "bonded": "H to 1 Pt; N to 1 Pt"}, "after": {"eV_against_the_top_on_the_structures_mesh": 0.0, "parting_C6–H9_Å": 2.25, "bonded": "H to 1 Pt; N to 1 Pt"}}, "at_the_top": {"bonds_to_the_slab_Å": {"H9–Pt(s)": [1.58], "N10–Pt(s)": [2.08]}, "own_bonds_Å": {"C1–N5": 1.47, "N5–C6": 1.31, "N5–N10": 1.35}, "bader_charge_e": 0.28, "bader_charges_e": {"C1": 0.3, "N5": -0.77, "C6": 0.52, "N10": -0.52}, "work_function_eV": {"clean": 5.95, "with_it": 4.52}, "d_band_centre_of_the_bonded_atoms_when_clean_eV": -2.18, "largest_move_of_a_slab_atom_Å": 0.13, "wavenumbers_cm-1": "72i 54 73 94 146 187 220 305 411 490 499 526 635 754 826 865 1017 1077 1099 1257 1325 1381 1412 1421 1442 1583 2007 2901 3016 3064 3070 3203 3344", "structure_Å": "C1 0.00 0.00 3.67; H2 0.20 -0.75 2.88; H3 -0.63 -0.42 4.45; H4 0.95 0.35 4.09; N5 -0.68 1.14 3.03; C6 -1.98 1.30 3.15; H7 -2.44 2.15 2.66; H8 -2.51 0.67 3.85; H9 -2.62 0.15 1.66; N10 0.06 1.89 2.18; H11 1.04 1.62 2.31; Pt(s) -2.56 0.22 0.08; Pt(s) -0.28 1.95 0.13"}}, "run_times": ["a search for a fragment's poses with the learned potential PET-MAD (87 atoms): 605 s on 16 vCPUs (Intel Xeon).", "a search for a step's saddles with the learned potential PET-MAD (87 atoms): 1,062 s on 16 vCPUs (Intel Xeon).", "rev-vdW-DF2 search for a saddle and its ends in our DFT code, with the learned potential PET-MAD choosing the steps, 2 runs (87 atoms): 1,262 to 1,796 s each on 16 vCPUs (AMD EPYC).", "rev-vdW-DF2 relaxation of a slab in our DFT code (76 atoms): 85 s on 16 vCPUs (Intel Xeon).", "rev-vdW-DF2 single point on a slab in our DFT code, with a search for lower electronic states, 3 runs (76 to 87 atoms): 26 to 1,675 s each on 16 vCPUs (AMD EPYC, Intel Xeon).", "r²SCAN+rVV10 single point on a slab in our DFT code, with a search for lower electronic states, 2 runs (76 to 87 atoms): 201 to 316 s each on 16 vCPUs (AMD EPYC).", "optB88-vdW single point on a slab in our DFT code, with a search for lower electronic states, 2 runs (76 to 87 atoms): 101 to 106 s each on 16 vCPUs (AMD EPYC).", "RPBE single point on a slab in our DFT code, with a search for lower electronic states, 2 runs (76 to 87 atoms): 64 to 88 s each on 16 vCPUs (AMD EPYC, Intel Xeon).", "searches for saddles and their ends with a learned potential, and not DFT (87 atoms): 14 s on one shared H100.", "rev-vdW-DF2 force constants of an adsorbate by finite differences in our DFT code, 2 runs (87 atoms): 1,923 to 2,282 s each on 16 vCPUs (Intel Xeon)."]}